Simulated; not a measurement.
{"formula": "La2CuTiSe5", "space_group": "Cmc2_1", "property": "Bader charges", "method": {"name": "r²SCAN, with Bader's analysis of the density", "program": "our DFT code", "known_error": "In our tests on over 100 crystals, our DFT code's and VASP's mean charges of an element differed by 0.01 e in the median, and by about 0.3 e at most, in perchlorates, where our DFT code's match a calculation with all the electrons."}, "notes": ["Sites are numbered by element in the order of the structure's list, and are given only where an element's atoms differ by 0.05 e or more.", "A Bader charge is not an oxidation state: in a salt it's usually smaller, and in an alloy it also counts how the atoms share the space.", "Our own script averages the atoms' charges, and gives any maximum of the density on a bond between two like atoms of a non-metal or metalloid to those atoms.", "The remaining notes are on the crystal's structure and ground state.", "r²SCAN can choose the wrong magnetic order, or give one to a crystal that really has none."], "caution": "The crystal's structure or ground state is in some doubt; see the notes after the results.", "values": {"mean_charges_e": {"La": 1.83, "Cu": 0.36, "Ti": 1.57, "Se": -1.12}, "charges_of_unlike_sites_e": {"Se1": -0.92, "Se2": -1.18, "Se3": -1.15, "Se4": -1.23, "Se5": -1.1}, "mean_basin_volumes_Å3": {"La": 21.4, "Cu": 13.6, "Ti": 11.2, "Se": 28.7}}, "structure": {"cell": {"a": 4.068, "b": 17.405, "c": 11.926}, "sites": [["La", "4a", 0, 0.1169, 0], ["La", "4a", 0, 0.1266, 0.3851], ["Cu", "4a", 0, 0.4303, 0.2499], ["Ti", "4a", 0, 0.1893, 0.6825], ["Se", "4a", 0, 0.0493, 0.6468], ["Se", "4a", 0, 0.2919, 0.0348], ["Se", "4a", 0, 0.3038, 0.333], ["Se", "4a", 0, 0.3475, 0.6894], ["Se", "4a", 0, 0.499, 0.9215]], "relaxed_in": "r²SCAN", "starting_structure": "a calculated one from the Alexandria database"}, "ground_state": {"method": "r²SCAN", "program": "our DFT code", "energy_above_hull_meV_per_atom": 16, "magnetic_order": "antiferromagnetic"}, "notes_on_the_results": {"notes": ["The remaining notes are on the crystal's structure and ground state.", "Without a U, the gap in r²SCAN of a compound with moments on an open d shell can be several times too narrow."]}, "run_times": {"this_property": ["Our DFT code, r²SCAN single point with Bader charges (36 atoms, 72 k-points, spin-polarised): 7.6 min on 16 vCPUs (Intel Xeon)."]}}